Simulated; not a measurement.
{"formula": "LiBa3SbO6", "space_group": "R-3c", "property": "relaxed structure and formation energy", "method": {"name": "r²SCAN", "program": "dft", "known_error": "On oxides and halides in our tests, it missed measured formation enthalpies by 0.07 eV per atom and volumes by 1% on average. Its competing phases and elements may have used any of our builds. Put on one zero, their energies agreed within 0.13 meV per atom in nine of ten, but about one magnetic run in fifty ended in another state."}, "notes": ["A learned potential took the relaxation's first steps, and DFT finished it. No distortion of lower symmetry was looked for, except any that an order of spins or orbitals brings, so the crystal may be unstable against one.", "The values with spin–orbit coupling rest on a further run, with no atom moved. All the others leave it out.", "The hull is built from a list of measured and predicted phases of these elements, in the same method. Most of those were relaxed by a learned potential and then loosely by DFT, which in a few left the potential's cell as it was.", "The formation energy is relative to bcc Li, bcc Ba, rhombohedral Sb and O₂ molecules.", "Our list of phases has no other structure of this formula, so none was compared.", "The gap in r²SCAN is typically 20 to 30% too narrow, by our tests."], "structure": {"cell": {"a": 10.302, "c": 11.564}, "sites": [["Li", "6a", 0, 0, 0.25], ["Ba", "18e", 0.3504, 0, 0.25], ["Sb", "6b", 0, 0, 0], ["O", "36f", 0.0174, 0.165, 0.3964]], "relaxed_in": "r²SCAN", "before_relaxation": {"source": "a calculated one from the Open Quantum Materials Database", "space_group": "R-3c", "cell": {"a": 10.3, "c": 11.53}, "sites": [["Li", "6a", 0, 0, 0.25], ["Ba", "18e", 0.352, 0, 0.25], ["Sb", "6b", 0, 0, 0], ["O", "36f", 0.0174, 0.1657, 0.3949]]}}, "values": {"formation_energy_eV_per_atom": -2.538, "energy_above_hull_meV_per_atom": 0, "cohesive_energy_eV_per_atom": 5.02, "band_gap_eV": 3.93, "gap_is_direct": false, "least_direct_gap_eV": 4.15, "density_g_per_cm3": 5.97, "volume_Å3_per_atom": 16.1, "magnetic_order": "none", "formation_energy_with_spin_orbit_eV_per_atom": -2.535, "band_gap_with_spin_orbit_eV": 3.94, "least_direct_gap_with_spin_orbit_eV": 4.14, "dimensions_of_bonding": 3, "is_polar": false, "nearest_neighbours_Å": {"Sb–O": 2.01, "Li–O": 2.34, "Ba–O": 2.62}, "neighbours": {"Li": "6 O at 2.34 Å [distorted LiO₆ trigonal prism]", "Ba": "8 O at 2.62 to 2.99 Å", "Sb": "6 O at 2.01 Å [SbO₆ octahedron]", "O": "1 Sb at 2.01 Å, 1 Li at 2.34 Å and 4 Ba at 2.62 to 2.99 Å"}, "shortest_distances_of_other_pairs_Å": {"Li–Sb": 2.89, "Ba–Sb": 3.49, "Li–Ba": 3.61, "Ba–Ba": 3.86}, "lowest_mixture_of_other_formulas": [{"formula": "Ba5Sb2O10", "space_group": "Cmc2_1", "share_of_atoms": 0.773, "formation_energy_eV_per_atom": -2.533, "structure_is_by_analogy": true}, {"formula": "Li2O", "space_group": "Fm-3m", "share_of_atoms": 0.136, "formation_energy_eV_per_atom": -1.982, "structure_is_from": "the Materials Project"}, {"formula": "BaO", "space_group": "Fm-3m", "share_of_atoms": 0.091, "formation_energy_eV_per_atom": -2.759, "structure_is_from": "the Materials Project"}], "energy_above_that_mixture_meV_per_atom": -60}, "notes_on_the_results": {"notes": ["Through its 6 O, Li shares faces with 2 Sb, edges with 9 Ba, and corners with 6 Ba. Through its 8 O, Ba shares faces with 4 Ba and 2 Sb, edges with 3 Li and 4 Ba, and corners with 2 Li, 4 Ba and 2 Sb. Through its 6 O, Sb shares faces with 2 Li and 6 Ba, and corners with 6 Ba.", "The relaxed crystal is itself among the listed phases, one from OQMD.", "No moments survive from a start with parallel spins.", "The band gap is indirect, from the zone-boundary point k = (0.5, 0.5, 0) to Γ. The least direct gap lies at Γ. Here k is in the reciprocal axes of the conventional cell."]}, "run_times": {"relaxation_and_ground_state": ["The learned potential PET-MAD, first guess at the structure, which DFT may not use (22 atoms): 14 s on 4 vCPUs (AMD EPYC).", "r²SCAN single point, 3 runs (22 atoms): from 9 s (3×3×3 k-mesh) to 22 s (128 k-points) on 4 vCPUs (AMD EPYC), summing to 46 s.", "r²SCAN relaxation (22 atoms, 32 k-points, 6 steps): 9 s on 16 vCPUs (Intel Xeon).", "r²SCAN single point with band energies (22 atoms, 32 k-points, bands at 42 k-points): 8 s on 16 vCPUs (AMD EPYC).", "r²SCAN single point with band energies (22 atoms, 32 k-points, bands at 19 k-points): 17 s on 4 vCPUs (AMD EPYC).", "r²SCAN+SOC single point with band energies (22 atoms, 3×3×3 k-mesh, bands at 9 k-points): 13 s on 16 vCPUs (AMD EPYC).", "Together these used 13 vCPU-minutes."]}}